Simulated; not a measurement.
{"formula": "Sr6CaZr(BO3)6", "space_group": "R-3", "property": "orbital make-up of the electronic states", "method": {"name": "r²SCAN, with Löwdin's projections of the states", "program": "our DFT code", "known_error": "In our tests on 61 crystals, our DFT code and VASP agreed within 0.05 eV on a centre and 1 point on a share nine times in ten, but another choice of orbitals often changes a share by 10 to 60% of itself, and typically moves a centre by 0.1 eV, or by 0.3 for an early metal's d and 0.7 for a metal's p."}, "notes": ["Our DFT code projects the states on free atoms' orbitals, made orthogonal by Löwdin's method, and our own script averages over energy, so counts and shares are approximate.", "A shell's centre is the mean energy of the middle 80% of its filled states, over all its element's atoms, and its marks are the means around their 10% and 90% points. Its count includes its share of the bonds, so a formally empty shell has one too.", "What a shell has below the lowest energy that is counted, as in the 2s bands of N, O and F, is left out, so its count can be short.", "Energies are from the valence-band top, and states are counted down to −12 eV. A shell may have gaps between its marks, so its centre is a mean and needn't be a level. Weight in a distant band can pull a mark far out, and the centre too.", "The shares of the highest filled and the lowest empty state are means over any states that are degenerate with them. Those within 0.3 eV can differ, since a flatter band nearby can outweigh that state.", "The rest of the states lies in shells that aren't named, such as most elements' outer s, or in no orbital, as between the atoms. Most metals' empty p shells aren't projected on, so their neighbours' counts and shares take in part of that weight.", "The empty d shells of Sr and Ca are projected on for the shares, and not for the counts.", "The d shells of Sr and Ca are wide enough to take in part of the neighbours' states, so their weight in the filled states can be too high.", "The remaining notes are on the crystal's structure and ground state.", "The gap in r²SCAN is typically 20 to 30% too narrow, by our tests."], "values": {"filled_shells": {"Zr 4d": {"electrons_per_atom": 1.8, "centre_eV": -4.01, "lower_mark_eV": -6.2, "upper_mark_eV": -1.6}, "B 2p": {"electrons_per_atom": 1.0, "centre_eV": -3.99, "lower_mark_eV": -4.9, "upper_mark_eV": -2.8}, "O 2p": {"electrons_per_atom": 5.1, "centre_eV": -2.33, "lower_mark_eV": -5.0, "upper_mark_eV": -0.4}}, "shares_within_0.3_eV_of_the_valence_band_top_percent": {"O 2p": 94, "Sr 4d": 3, "the rest": 2}, "shares_within_0.3_eV_of_the_conduction_band_bottom_percent": {"Zr 4d": 73, "O 2p": 13, "Sr 4d": 5, "B 2p": 4, "the rest": 4}, "shares_of_the_highest_filled_state_percent": {"O 2p": 96, "Sr 4d": 2, "the rest": 2}, "shares_of_the_lowest_empty_state_percent": {"Zr 4d": 70, "O 2p": 8, "Sr 4d": 3, "B 2p": 1, "Ca 3d": 1, "the rest": 17}}, "structure": {"cell": {"a": 12.3, "c": 9.351}, "sites": [["Sr", "18f", 0.0365, 0.4663, 0.3135], ["Ca", "3a", 0, 0, 0], ["Zr", "3b", 0, 0, 0.5], ["B", "18f", 0.0597, 0.1968, 0.2371], ["O", "18f", 0.0058, 0.2639, 0.1908], ["O", "18f", 0.0355, 0.8673, 0.153], ["O", "18f", 0.045, 0.16, 0.3818]], "relaxed_in": "r²SCAN", "starting_structure": "a calculated one from the Materials Cloud three-dimensional crystals database, as copied in the data set Massive Atomic Diversity"}, "ground_state": {"method": "r²SCAN", "program": "our DFT code", "energy_above_hull_meV_per_atom": 0, "magnetic_order": "none"}, "run_times": {"this_property": ["Our DFT code, r²SCAN single point with density of states, 2 runs (32 atoms, 4×4×4 k-mesh, 8×8×8 k-mesh for the density of states): 28 to 52 s each on 16 vCPUs (AMD EPYC).", "Of these, the runs added for the analysis of the shells used 7.5 vCPU-minutes.", "Of these, the runs added for the analysis of the band edges used 14 vCPU-minutes."]}}